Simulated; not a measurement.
{"material": "Cd(0001) on CaO(001) (rock salt structure)", "family": "metal films on oxides and halides", "design": {"metal": "Cd(0001)", "substrate": "CaO(001)"}, "interface": "Cd(0001) on CaO(001) (rock salt structure)", "metal_structure": "hcp", "model": "A clean film on a clean face, at 0 K. It is strained to a common cell with at least six of its atoms to a layer, and never to a smaller one or a multiple of that, even where the two lattices match, so it usually meets the face at many different sites. The work of adhesion is the work to part them, or twice the metal's surface energy if that is less. The contact angle follows from it by the Young–Dupré equation.", "method": "r²SCAN+rVV10 with PAW, in the DFT code. The learned potential PET-MAD searched for the face's reconstruction and the film's placing, and DFT relaxed the lowest that it found, with the ceramic's lower half held and the film's outer layers rigid. There is no dipole correction. Each material's crystal, the ceramic's surface energy and the metal's were calculated once beforehand, and aren't among this design's timed runs. The crystals are from the DFT code, and a surface energy whose method isn't given above is from the DFT code.", "check_against_measurements": {"summary": "The work of adhesion was compared with published wetting, mostly read at second hand (Harding 1970, Ogino 1973, Li 1992, Gladkikh 2015, and others). Nearly all is of liquid drops, whose works were divided by 0.78, the median ratio of the liquids' measured tensions to the calculated surface energies. On 46 pairs, changes were 0.73 J/m² off, against 0.84 for predicting none, but changes of substrate alone were no better than predicting none, and Fe, Co and Ni on silica came out about 1 J/m² too low. So the least change is supported only for a change of metal. A single contact angle, fitted to all pairs, does better, at 0.60. Pairs that reacted in the laboratory were left out, though some are allowed here, such as Ti on MgO. The angle was not scored, and the height and the barrier are unchecked. Three pairs that were found later, on Y₂O₃ and BaTiO₃, were missed by 0.4 to 0.6 J/m², and leave those figures nearly as they are. Only 16 of the listed crystals were compared, so the rest are unchecked, as are films of Sb, Bi and compounds.", "properties": {"work of adhesion": {"bar": "missed, with an error in a change of 0.73 J/m² where at most 0.45 was allowed, and 73% of signs right where 80% were needed", "least_change_taken_as_resolved": "0.8 J/m²"}}, "failed": {"a work of adhesion's change between two substrates": "an error in a change of 0.68 J/m², against a bar of 0.45 and 0.60 for predicting no change"}}, "work_of_adhesion_J_per_m2": 0.61, "work_to_part_J_per_m2": 0.61, "work_to_part_before_sides_relax_J_per_m2": 0.77, "work_to_part_by_PET_MAD_J_per_m2": 0.3, "given_back_as_sides_relax_J_per_m2": {"film": 0.1, "ceramic": 0.06}, "contact_angle_degrees": 71, "metal_surface_energy_J_per_m2": 0.46, "ceramic_surface_energy_mean_of_both_faces_J_per_m2": 0.93, "first_layer_above_highest_ceramic_atom_angstrom": 3.06, "first_layer_to_nearest_ceramic_atom": {"Cd–Ca": {"least_angstrom": 3.27, "mean_angstrom": 3.46, "film_atoms": 15, "film_atoms_near_the_least": 15, "near_means_within_angstrom": 0.35}, "Cd–O": {"least_angstrom": 2.36, "mean_angstrom": 3.47, "film_atoms": 15, "film_atoms_near_the_least": 3, "near_means_within_angstrom": 0.35}}, "in_the_top_angstrom_of_a_cell_of_the_bare_face": "1 Ca and 1 O", "area_angstrom2": 114.2, "film_principal_strains": [0.0182, -0.0202], "angle_as_laid_between_film_shortest_in_plane_bond_and_face_shortest_repeat_degrees": 4.4, "k_mesh": [3, 3, 1], "electron_barrier_with_HSE06_edges_eV": 2.88, "ceramic_HSE06_gap_on_its_mesh_eV": 5.31, "barrier_range_over_the_middle_atoms_eV": 0.35, "barrier_definition": "The bulk's HSE06 conduction edge, lined up on the electrostatic potential at the slab's middle atoms, less the slab's r²SCAN+rVV10 Fermi level. The range is the span of those atoms' line-ups. That span is between single sites of a thin, relaxed slab, and isn't the mean's error. In 173 test designs the innermost atoms alone moved the mean by at most about 0.25 eV.", "structure_relaxed_by_PET_MAD": {"cell_angstrom": [[3.38, 10.139, 0.0], [-10.139, 3.38, 0.0], [0.0, 0.0, 30.022]], "elements": ["Ca", "Ca", "Ca", "Ca", "Ca", "Ca", "Ca", "Ca", "Ca", "Ca", "O", "O", "O", "O", "O", "O", "O", "O", "O", "O", "Ca", "Ca", "Ca", "Ca", "Ca", "Ca", "Ca", "Ca", "Ca", "Ca", "O", "O", "O", "O", "O", "O", "O", "O", "O", "O", "Ca", "Ca", "Ca", "Ca", "Ca", "Ca", "Ca", "Ca", "Ca", "Ca", "O", "O", "O", "O", "O", "O", "O", "O", "O", "O", "Ca", "Ca", "Ca", "Ca", "Ca", "Ca", "Ca", "Ca", "Ca", "Ca", "O", "O", "O", "O", "O", "O", "O", "O", "O", "O", "Cd", "Cd", "Cd", "Cd", "Cd", "Cd", "Cd", "Cd", "Cd", "Cd", "Cd", "Cd", "Cd", "Cd", "Cd", "Cd", "Cd", "Cd", "Cd", "Cd", "Cd", "Cd", "Cd", "Cd", "Cd", "Cd", "Cd", "Cd", "Cd", "Cd", "Cd", "Cd", "Cd", "Cd", "Cd", "Cd", "Cd", "Cd", "Cd", "Cd", "Cd", "Cd", "Cd", "Cd", "Cd", "Cd", "Cd", "Cd", "Cd", "Cd", "Cd", "Cd", "Cd", "Cd", "Cd", "Cd", "Cd", "Cd", "Cd", "Cd"], "positions_angstrom": [[-5.07, 5.069, 5.5], [-5.07, 8.449, 5.5], [-5.07, 11.829, 5.5], [-1.69, 5.069, 5.5], [-1.69, 8.449, 5.5], [-1.69, 11.829, 5.5], [-8.45, 5.069, 5.5], [-8.45, 8.449, 5.5], [1.69, 8.449, 5.5], [-1.69, 1.689, 5.5], [-6.76, 6.759, 5.522], [-6.76, 10.139, 5.522], [-6.76, 13.518, 5.522], [-3.38, 6.759, 5.522], [-3.38, 10.139, 5.522], [-6.76, 3.379, 5.522], [-0.0, 3.379, 5.522], [-0.0, 6.759, 5.522], [-0.0, 10.139, 5.522], [-3.38, 3.379, 5.522], [-6.76, 3.38, 7.859], [-6.76, 6.76, 7.859], [-6.76, 10.139, 7.859], [-3.38, 3.38, 7.859], [-3.38, 6.76, 7.859], [-3.38, 10.139, 7.859], [0.0, 0.0, 7.859], [-0.0, 3.38, 7.859], [-0.0, 6.76, 7.859], [-0.0, 10.139, 7.859], [-5.07, 5.07, 7.859], [-5.07, 8.45, 7.859], [-5.07, 11.829, 7.859], [-1.69, 5.07, 7.859], [-1.69, 8.45, 7.859], [-5.07, 1.69, 7.859], [-8.45, 5.07, 7.859], [1.69, 5.07, 7.859], [1.69, 8.45, 7.859], [-1.69, 1.69, 7.859], [-5.066, 5.084, 10.254], [-5.076, 8.446, 10.263], [-5.066, 11.826, 10.282], [-1.681, 5.072, 10.264], [-1.69, 8.435, 10.251], [-5.067, 1.69, 10.28], [-8.453, 5.083, 10.266], [1.691, 5.069, 10.266], [1.698, 8.437, 10.265], [-1.688, 1.693, 10.283], [-6.76, 6.762, 10.268], [-6.743, 10.154, 10.292], [0.002, 0.001, 10.304], [-3.378, 6.761, 10.266], [-3.376, 10.161, 10.297], [-6.758, 3.364, 10.294], [-0.012, 3.368, 10.29], [0.004, 6.761, 10.27], [0.003, 10.157, 10.292], [-3.378, 3.36, 10.298], [-6.751, 3.452, 12.657], [-6.745, 6.77, 12.687], [-6.788, 10.111, 12.712], [-3.369, 3.446, 12.674], [-3.375, 6.76, 12.677], [-3.382, 10.073, 12.67], [-10.132, 3.379, 12.684], [0.038, 3.407, 12.717], [-0.005, 6.748, 12.685], [-0.001, 10.064, 12.652], [-5.065, 5.085, 12.561], [-5.069, 8.45, 12.571], [-5.035, 11.839, 12.742], [-1.682, 5.073, 12.573], [-1.686, 8.438, 12.559], [-5.064, 1.692, 12.715], [-8.454, 5.079, 12.572], [-8.446, 8.452, 12.578], [1.706, 8.445, 12.575], [-1.711, 1.678, 12.74], [-9.096, 9.727, 16.188], [-10.453, 12.719, 16.172], [-13.368, 12.831, 16.237], [-16.288, 12.869, 16.25], [-8.716, 15.057, 15.184], [-11.82, 15.185, 15.118], [-14.914, 15.285, 15.199], [-7.612, 12.23, 15.968], [-7.259, 17.374, 16.274], [-10.209, 17.485, 16.218], [-13.166, 17.634, 16.165], [-5.913, 14.655, 16.022], [-8.615, 20.163, 16.14], [-11.524, 20.246, 16.139], [-14.438, 20.487, 16.197], [-7.594, 10.386, 18.965], [-8.927, 13.075, 18.856], [-11.87, 13.301, 18.918], [-14.806, 13.533, 18.946], [-7.356, 15.511, 18.901], [-10.278, 15.725, 18.854], [-13.208, 15.954, 18.868], [-16.129, 16.197, 18.702], [-5.77, 18.016, 18.974], [-8.711, 18.227, 18.927], [-11.639, 18.442, 18.888], [-14.567, 18.66, 18.907], [-10.522, 10.595, 18.988], [-13.445, 10.804, 18.978], [-12.986, 21.162, 18.979], [-9.044, 9.598, 21.737], [-10.396, 12.302, 21.737], [-13.325, 12.527, 21.737], [-16.255, 12.752, 21.737], [-8.819, 14.78, 21.737], [-11.748, 15.005, 21.737], [-14.677, 15.231, 21.737], [-7.467, 12.076, 21.737], [-7.242, 17.259, 21.737], [-10.171, 17.484, 21.737], [-13.1, 17.709, 21.737], [-5.89, 14.555, 21.737], [-8.594, 19.962, 21.737], [-11.523, 20.188, 21.737], [-14.452, 20.413, 21.737], [-7.542, 10.349, 24.522], [-8.894, 13.053, 24.522], [-11.823, 13.278, 24.522], [-14.752, 13.503, 24.522], [-7.317, 15.531, 24.522], [-10.246, 15.756, 24.522], [-13.175, 15.982, 24.522], [-16.104, 16.207, 24.522], [-5.74, 18.01, 24.522], [-8.669, 18.235, 24.522], [-11.598, 18.46, 24.522], [-14.527, 18.686, 24.522], [-10.471, 10.574, 24.522], [-13.4, 10.799, 24.522], [-12.95, 21.164, 24.522]]}, "structure_relaxed_by_DFT": {"cell_angstrom": [[3.38, 10.139, 0.0], [-10.139, 3.38, 0.0], [0.0, 0.0, 30.022]], "elements": ["Ca", "Ca", "Ca", "Ca", "Ca", "Ca", "Ca", "Ca", "Ca", "Ca", "O", "O", "O", "O", "O", "O", "O", "O", "O", "O", "Ca", "Ca", "Ca", "Ca", "Ca", "Ca", "Ca", "Ca", "Ca", "Ca", "O", "O", "O", "O", "O", "O", "O", "O", "O", "O", "Ca", "Ca", "Ca", "Ca", "Ca", "Ca", "Ca", "Ca", "Ca", "Ca", "O", "O", "O", "O", "O", "O", "O", "O", "O", "O", "Ca", "Ca", "Ca", "Ca", "Ca", "Ca", "Ca", "Ca", "Ca", "Ca", "O", "O", "O", "O", "O", "O", "O", "O", "O", "O", "Cd", "Cd", "Cd", "Cd", "Cd", "Cd", "Cd", "Cd", "Cd", "Cd", "Cd", "Cd", "Cd", "Cd", "Cd", "Cd", "Cd", "Cd", "Cd", "Cd", "Cd", "Cd", "Cd", "Cd", "Cd", "Cd", "Cd", "Cd", "Cd", "Cd", "Cd", "Cd", "Cd", "Cd", "Cd", "Cd", "Cd", "Cd", "Cd", "Cd", "Cd", "Cd", "Cd", "Cd", "Cd", "Cd", "Cd", "Cd", "Cd", "Cd", "Cd", "Cd", "Cd", "Cd", "Cd", "Cd", "Cd", "Cd", "Cd", "Cd"], "positions_angstrom": [[-5.07, 5.069, 5.5], [-5.07, 8.449, 5.5], [-5.07, 11.829, 5.5], [-1.69, 5.069, 5.5], [-1.69, 8.449, 5.5], [-1.69, 11.829, 5.5], [-8.45, 5.069, 5.5], [-8.45, 8.449, 5.5], [1.69, 8.449, 5.5], [-1.69, 1.689, 5.5], [-6.76, 6.759, 5.522], [-6.76, 10.139, 5.522], [-6.76, 13.518, 5.522], [-3.38, 6.759, 5.522], [-3.38, 10.139, 5.522], [-6.76, 3.379, 5.522], [0.0, 3.379, 5.522], [0.0, 6.759, 5.522], [0.0, 10.139, 5.522], [-3.38, 3.379, 5.522], [-6.76, 3.38, 7.859], [-6.76, 6.76, 7.859], [-6.76, 10.139, 7.859], [-3.38, 3.38, 7.859], [-3.38, 6.76, 7.859], [-3.38, 10.139, 7.859], [0.0, 0.0, 7.859], [0.0, 3.38, 7.859], [0.0, 6.76, 7.859], [0.0, 10.139, 7.859], [-5.07, 5.07, 7.859], [-5.07, 8.45, 7.859], [-5.07, 11.829, 7.859], [-1.69, 5.07, 7.859], [-1.69, 8.45, 7.859], [-5.07, 1.69, 7.859], [-8.45, 5.07, 7.859], [1.69, 5.07, 7.859], [1.69, 8.45, 7.859], [-1.69, 1.69, 7.859], [-5.065, 5.082, 10.236], [-5.077, 8.441, 10.245], [-5.065, 11.822, 10.262], [-1.68, 5.071, 10.248], [-1.691, 8.43, 10.233], [-5.067, 1.688, 10.262], [-8.451, 5.082, 10.249], [1.691, 5.066, 10.251], [1.696, 8.432, 10.248], [-1.689, 1.692, 10.263], [-6.762, 6.756, 10.259], [-6.746, 10.151, 10.28], [0.002, -0.004, 10.286], [-3.378, 6.756, 10.252], [-3.377, 10.155, 10.28], [-6.758, 3.362, 10.279], [-0.011, 3.363, 10.282], [0.006, 6.758, 10.26], [0.004, 10.15, 10.276], [-3.378, 3.358, 10.284], [-6.746, 3.454, 12.614], [-6.744, 6.768, 12.652], [-6.79, 10.1, 12.665], [-3.369, 3.447, 12.633], [-3.377, 6.756, 12.637], [-3.384, 10.059, 12.623], [-10.132, 3.376, 12.626], [0.038, 3.408, 12.675], [-0.011, 6.742, 12.65], [-0.007, 10.053, 12.605], [-5.067, 5.076, 12.541], [-5.071, 8.443, 12.55], [-5.03, 11.834, 12.717], [-1.684, 5.068, 12.554], [-1.686, 8.432, 12.537], [-5.065, 1.68, 12.688], [-8.463, 5.065, 12.566], [-8.448, 8.446, 12.562], [1.715, 8.444, 12.572], [-1.72, 1.666, 12.717], [-9.118, 9.714, 15.988], [-10.462, 12.617, 15.967], [-13.377, 12.757, 16.015], [-16.302, 12.879, 16.046], [-8.756, 15.031, 15.089], [-11.82, 15.167, 15.046], [-14.877, 15.29, 15.092], [-7.613, 12.212, 15.715], [-7.294, 17.369, 16.081], [-10.233, 17.518, 16.035], [-13.171, 17.691, 15.98], [-5.912, 14.663, 15.784], [-8.651, 20.117, 15.914], [-11.574, 20.269, 15.917], [-14.487, 20.516, 16.02], [-7.596, 10.437, 18.709], [-8.928, 13.125, 18.602], [-11.868, 13.362, 18.652], [-14.803, 13.589, 18.677], [-7.371, 15.559, 18.676], [-10.287, 15.784, 18.666], [-13.214, 16.012, 18.663], [-16.14, 16.252, 18.54], [-5.773, 18.067, 18.736], [-8.716, 18.286, 18.693], [-11.65, 18.5, 18.66], [-14.585, 18.712, 18.665], [-10.526, 10.653, 18.727], [-13.444, 10.863, 18.719], [-12.982, 21.218, 18.74], [-9.069, 9.658, 21.451], [-10.421, 12.362, 21.451], [-13.35, 12.587, 21.451], [-16.279, 12.813, 21.451], [-8.844, 14.84, 21.451], [-11.773, 15.066, 21.451], [-14.702, 15.291, 21.451], [-7.492, 12.137, 21.451], [-7.266, 17.319, 21.451], [-10.195, 17.544, 21.451], [-13.125, 17.77, 21.451], [-5.914, 14.615, 21.451], [-8.618, 20.023, 21.451], [-11.547, 20.248, 21.451], [-14.476, 20.473, 21.451], [-7.567, 10.409, 24.236], [-8.919, 13.113, 24.236], [-11.848, 13.338, 24.236], [-14.777, 13.564, 24.236], [-7.341, 15.592, 24.236], [-10.271, 15.817, 24.236], [-13.2, 16.042, 24.236], [-16.129, 16.267, 24.236], [-5.764, 18.07, 24.236], [-8.693, 18.295, 24.236], [-11.622, 18.521, 24.236], [-14.552, 18.746, 24.236], [-10.496, 10.634, 24.236], [-13.425, 10.86, 24.236], [-12.974, 21.224, 24.236]]}, "run_times": ["search of a film's placings with PET-MAD (140 atoms): 90 s on 16 vCPUs (AMD EPYC).", "r²SCAN+rVV10 relaxation of a slab, 5 runs (60 to 140 atoms): 90 to 640 s each on 16 vCPUs (AMD EPYC).", "r²SCAN+rVV10 relaxation of a joined cell (140 atoms): 238 s on 32 vCPUs (AMD EPYC).", "r²SCAN+rVV10 relaxation of a bare slab, 2 runs (80 atoms): 141 to 167 s each on 16 vCPUs (AMD EPYC, Intel Xeon).", "r²SCAN+rVV10 relaxation of a bare film in the DFT code, 2 runs (60 atoms): 125 to 357 s each on 16 vCPUs (AMD EPYC).", "r²SCAN+rVV10 single point of a crystal (2 atoms): 5 s on 16 vCPUs (Intel Xeon).", "HSE06 single point of a crystal (2 atoms): 7 s on 16 vCPUs (AMD EPYC).", "r²SCAN+rVV10 single point of a joined cell (140 atoms): 68 s on 32 vCPUs (AMD EPYC)."]}